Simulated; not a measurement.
{"formula": "C5H12ClGaO", "space_group": "P2_1/c", "property": "orbital make-up of the electronic states", "method": {"name": "r²SCAN+rVV10, with Löwdin's projections of the states", "program": "our DFT code", "known_error": "In our tests on 61 crystals, our DFT code and VASP agreed within 0.05 eV on a centre and 1 point on a share nine times in ten, but another choice of orbitals often changes a share by 10 to 60% of itself, and typically moves a centre by 0.1 eV, or by 0.3 for an early metal's d and 0.7 for a metal's p."}, "notes": ["Our DFT code projects the states on free atoms' orbitals, made orthogonal by Löwdin's method, and our own script averages over energy, so counts and shares are approximate.", "A shell's centre is the mean energy of the middle 80% of its filled states, over all its element's atoms, and its marks are the means around their 10% and 90% points. Its count includes its share of the bonds, so a formally empty shell has one too.", "Energies are from the valence-band top, and states are counted down to −12 eV, or −17 for Ga 4s. A shell may have gaps between its marks, so its centre is a mean and needn't be a level. Weight in a distant band can pull a mark far out, and the centre too.", "The shares of the highest filled and the lowest empty state are means over any states that are degenerate with them. Those within 0.3 eV can differ, since a flatter band nearby can outweigh that state.", "The rest of the states lies in shells that aren't named, such as most elements' outer s, or in no orbital, as between the atoms.", "The remaining notes are on the crystal's structure and ground state.", "In a crystal of molecules, the gap in r²SCAN+rVV10 was typically 35 to 45% narrower than by G₀W₀ in our tests."], "caution": "Some of these results are doubtful; see the notes after them.", "structure": {"cell": {"a": 7.034, "b": 14.919, "c": 9.546, "beta": 125.2}, "sites": [["Ga", "4e", 0.1275, 0.0335, 0.1771], ["H", "4e", 0.0218, 0.2272, 0.1178], ["H", "4e", 0.0507, 0.0979, 0.3854], ["H", "4e", 0.0567, 0.2341, 0.9488], ["H", "4e", 0.125, -0.0024, 0.7192], ["H", "4e", 0.1745, 0.5104, 0.9504], ["H", "4e", 0.1692, 0.7047, 0.0624], ["H", "4e", 0.2403, 0.6631, 0.8391], ["H", "4e", 0.3194, 0.6422, 0.4252], ["H", "4e", 0.4712, 0.7198, 0.8523], ["H", "4e", 0.4766, 0.6017, 0.8675], ["H", "4e", 0.4785, 0.2053, 0.8903], ["H", "4e", 0.4839, 0.0865, 0.8784], ["C", "4e", 0.0484, 0.0305, 0.3402], ["C", "4e", 0.0717, 0.7325, 0.5215], ["C", "4e", 0.2367, 0.6538, 0.6111], ["C", "4e", 0.363, 0.6597, 0.8041], ["C", "4e", 0.4088, 0.6464, 0.5638], ["O", "4e", 0.0943, 0.573, 0.5534], ["Cl", "4e", 0.4582, 0.0954, 0.2539]], "relaxed_in": "r²SCAN+rVV10", "starting_structure": "a measured one from the Crystallography Open Database"}, "values": {"filled_shells": {"Ga 4s": {"electrons_per_atom": 0.8, "centre_eV": -5.58, "lower_mark_eV": -12.7, "upper_mark_eV": -1.9}, "Ga 4p": {"electrons_per_atom": 1.0, "centre_eV": -3.3, "lower_mark_eV": -10.0, "upper_mark_eV": -1.0}, "H 1s": {"electrons_per_atom": 0.8, "centre_eV": -4.85, "lower_mark_eV": -11.4, "upper_mark_eV": -2.2}, "C 2p": {"electrons_per_atom": 3.2, "centre_eV": -3.52, "lower_mark_eV": -6.8, "upper_mark_eV": -1.3}, "O 2p": {"electrons_per_atom": 4.7, "centre_eV": -3.11, "lower_mark_eV": -7.3, "upper_mark_eV": -0.4}, "Cl 3p": {"electrons_per_atom": 5.5, "centre_eV": -1.27, "lower_mark_eV": -3.3, "upper_mark_eV": -0.5}}, "shares_within_0.3_eV_of_the_valence_band_top_percent": {"C 2p": 42, "O 2p": 27, "Cl 3p": 17, "H 1s": 4, "Ga 4p": 4, "Ga 4s": 2, "the rest": 4}, "shares_within_0.3_eV_of_the_conduction_band_bottom_percent": {"H 1s": 27, "Ga 4s": 21, "C 2p": 7, "Cl 3p": 4, "Ga 4p": 3, "O 2p": 1, "the rest": 38}, "shares_of_the_highest_filled_state_percent": {"C 2p": 45, "O 2p": 22, "Cl 3p": 20, "H 1s": 4, "Ga 4p": 4, "Ga 4s": 2, "the rest": 4}, "shares_of_the_lowest_empty_state_percent": {"H 1s": 29, "Ga 4s": 21, "C 2p": 6, "Cl 3p": 4, "Ga 4p": 2, "the rest": 39}}, "ground_state": {"method": "r²SCAN+rVV10", "program": "our DFT code", "energy_above_hull_meV_per_atom": 65, "magnetic_order": "none"}, "notes_on_the_results": {"notes": ["What a shell has below the lowest energy that is counted, as in the 2s bands of N, O and F, is left out, so its count can be short. That limit may run through a band here, so the marks and centres of H 1s may depend on it."]}, "run_times": {"this_property": ["Our DFT code, r²SCAN+rVV10 single point with density of states (80 atoms, 48 k-points, 224-point k-mesh for the density of states): 4.1 min on 16 vCPUs (Intel Xeon)."]}}